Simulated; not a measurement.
{"series": "Wet etching by peracetic acid, as an oxidant, with 3 further water molecules: Si(GeH₃)–GeH₃, with H or OH on the centre", "what_changes": "the number of OH groups on the centre", "about": "These values are gathered from the members' own records, and the series may have further members that aren't given here. A pair of members is compared in the methods that have both. The methods disagree on it if two put it in opposite orders, each by more than any stated margin, and it's otherwise too close to tell if one is within that margin. Signs are counted likewise. A percentage is null where the mean size is within the margin. Agreement between methods doesn't show that they're right.", "quantities": [{"quantity": "the free-energy barrier at 25 °C, in kJ/mol, as the largest rise from the separate reactants, their complex or an intermediate", "methods_and_checks": ["Each cluster is a free molecule, whose name gives the bond that breaks after a dash, or as atoms 1 and 2 of its SMILES, and one step's rate isn't a film's etch rate. The functionals' values are def2-TZVPD single points by PySCF 2.15.1, in SMD water unless another continuum is named, on B3LYP-D4's structures, which a learned potential proposed, and with B3LYP-D4's vibrations. Any CCSD(T) is Psi4 1.11's DLPNO, with MP2's correction to the basis limit and ωB97M-V's solvation. The separate reactants are the cluster alone, and the etchant with its waters, each at 1 mol/L but for water, which is pure. Every method's barrier is along the path whose top is the lowest found by ωB97M-V, though it may start from a minimum beside that path, and every method's highest free energy is on that same path, which needn't be the lowest by the other methods. These calculations missed their check against measurements. ωB97M-V's barriers are 13 kJ/mol (17%) off on average for molecules in water, and order 49 of 53 clearly different pairs rightly, but its differences are about as far off as the measured ones are large. Against films' etch rates it's 27 kJ/mol (30%) off for Si, Ge and their compounds, and 44 (54%) too low for metals' oxides. It orders only 24 of 35 clear pairs of films rightly, and wrongly makes nitride faster than silica in dilute HF, and Ge slower than Si in H₂O₂.", "In our oxidations by peroxides, ωB97M-V is on average 14 kJ/mol (about 12% of the barrier) above CCSD(T) at 100 highest saddles whose O–O is over 1.7 Å, by up to 49, but on average level with it at 292 shorter ones. So a barrier with a long O–O is probably too high, and its choice between two mechanisms with unlike O–O lengths is unreliable.", "The products' complex is the lowest oxidised form that was found, which may lie further steps beyond the last saddle."], "members": [{"member": "SiH₂(GeH₃)–GeH₃", "note": "Oxidation in one step.", "ωB97M-V": 118.4, "PBE0-D3(BJ)": 104.9, "r²SCAN-D4": 76.8, "LC-ωPBE-D3(BJ)": 136.7, "ωB97M-V in C-PCM": 136.0}, {"member": "SiH(GeH₃)(OH)–GeH₃", "note": "Oxidation in several steps.", "ωB97M-V": 77.6, "PBE0-D3(BJ)": 70.7, "r²SCAN-D4": 58.1, "LC-ωPBE-D3(BJ)": 97.3, "ωB97M-V in C-PCM": 85.5}, {"member": "Si(GeH₃)(OH)₂–GeH₃", "note": "Oxidation in several steps.", "ωB97M-V": 73.5, "PBE0-D3(BJ)": 67.8, "r²SCAN-D4": 55.9, "LC-ωPBE-D3(BJ)": 85.7, "ωB97M-V in C-PCM": 85.2}], "agreement": {"margin": 4.0, "all methods": {"on_each_member's_sign": {"agree": 3, "disagree": 0}, "on_each_pair's_order": {"agree": 2, "disagree": 0, "too_close_to_tell": 1}}, "PBE0-D3(BJ) against ωB97M-V": {"on_each_member's_sign": {"agree": 3, "disagree": 0}, "on_each_pair's_order": {"agree": 2, "disagree": 0, "too_close_to_tell": 1}, "mean_difference": -8.7, "mean_absolute_difference_as_percent_of_the_mean_size": 9.7, "mean_absolute_difference_in_changes_between_members_as_percent_of_their_mean_size": 17.4}, "r²SCAN-D4 against ωB97M-V": {"on_each_member's_sign": {"agree": 3, "disagree": 0}, "on_each_pair's_order": {"agree": 2, "disagree": 0, "too_close_to_tell": 1}, "mean_difference": -26.2, "mean_absolute_difference_as_percent_of_the_mean_size": 29.2, "mean_absolute_difference_in_changes_between_members_as_percent_of_their_mean_size": 53.5}, "LC-ωPBE-D3(BJ) against ωB97M-V": {"on_each_member's_sign": {"agree": 3, "disagree": 0}, "on_each_pair's_order": {"agree": 3, "disagree": 0}, "mean_difference": 16.7, "mean_absolute_difference_as_percent_of_the_mean_size": 18.6, "mean_absolute_difference_in_changes_between_members_as_percent_of_their_mean_size": 16.7}, "ωB97M-V in C-PCM against ωB97M-V": {"on_each_member's_sign": {"agree": 3, "disagree": 0}, "on_each_pair's_order": {"agree": 2, "disagree": 0, "too_close_to_tell": 1}, "mean_difference": 12.4, "mean_absolute_difference_as_percent_of_the_mean_size": 13.8, "mean_absolute_difference_in_changes_between_members_as_percent_of_their_mean_size": 21.6}}}, {"quantity": "the path's highest free energy above the separate reactants at 25 °C, in kJ/mol", "methods_and_checks": ["Each cluster is a free molecule, whose name gives the bond that breaks after a dash, or as atoms 1 and 2 of its SMILES, and one step's rate isn't a film's etch rate. The functionals' values are def2-TZVPD single points by PySCF 2.15.1, in SMD water unless another continuum is named, on B3LYP-D4's structures, which a learned potential proposed, and with B3LYP-D4's vibrations. Any CCSD(T) is Psi4 1.11's DLPNO, with MP2's correction to the basis limit and ωB97M-V's solvation. The separate reactants are the cluster alone, and the etchant with its waters, each at 1 mol/L but for water, which is pure. Every method's barrier is along the path whose top is the lowest found by ωB97M-V, though it may start from a minimum beside that path, and every method's highest free energy is on that same path, which needn't be the lowest by the other methods. These calculations missed their check against measurements. ωB97M-V's barriers are 13 kJ/mol (17%) off on average for molecules in water, and order 49 of 53 clearly different pairs rightly, but its differences are about as far off as the measured ones are large. Against films' etch rates it's 27 kJ/mol (30%) off for Si, Ge and their compounds, and 44 (54%) too low for metals' oxides. It orders only 24 of 35 clear pairs of films rightly, and wrongly makes nitride faster than silica in dilute HF, and Ge slower than Si in H₂O₂.", "In our oxidations by peroxides, ωB97M-V is on average 14 kJ/mol (about 12% of the barrier) above CCSD(T) at 100 highest saddles whose O–O is over 1.7 Å, by up to 49, but on average level with it at 292 shorter ones. So a barrier with a long O–O is probably too high, and its choice between two mechanisms with unlike O–O lengths is unreliable.", "The products' complex is the lowest oxidised form that was found, which may lie further steps beyond the last saddle."], "members": [{"member": "SiH₂(GeH₃)–GeH₃", "ωB97M-V": 118.4, "PBE0-D3(BJ)": 104.9, "r²SCAN-D4": 76.8, "LC-ωPBE-D3(BJ)": 136.7, "ωB97M-V in C-PCM": 136.0}, {"member": "SiH(GeH₃)(OH)–GeH₃", "ωB97M-V": 77.6, "PBE0-D3(BJ)": 70.7, "r²SCAN-D4": 58.1, "LC-ωPBE-D3(BJ)": 97.3, "ωB97M-V in C-PCM": 85.5}, {"member": "Si(GeH₃)(OH)₂–GeH₃", "ωB97M-V": 73.5, "PBE0-D3(BJ)": 67.8, "r²SCAN-D4": 55.9, "LC-ωPBE-D3(BJ)": 85.7, "ωB97M-V in C-PCM": 85.2}], "agreement": {"margin": 4.0, "all methods": {"on_each_member's_sign": {"agree": 3, "disagree": 0}, "on_each_pair's_order": {"agree": 2, "disagree": 0, "too_close_to_tell": 1}}, "PBE0-D3(BJ) against ωB97M-V": {"on_each_member's_sign": {"agree": 3, "disagree": 0}, "on_each_pair's_order": {"agree": 2, "disagree": 0, "too_close_to_tell": 1}, "mean_difference": -8.7, "mean_absolute_difference_as_percent_of_the_mean_size": 9.7, "mean_absolute_difference_in_changes_between_members_as_percent_of_their_mean_size": 17.4}, "r²SCAN-D4 against ωB97M-V": {"on_each_member's_sign": {"agree": 3, "disagree": 0}, "on_each_pair's_order": {"agree": 2, "disagree": 0, "too_close_to_tell": 1}, "mean_difference": -26.2, "mean_absolute_difference_as_percent_of_the_mean_size": 29.2, "mean_absolute_difference_in_changes_between_members_as_percent_of_their_mean_size": 53.5}, "LC-ωPBE-D3(BJ) against ωB97M-V": {"on_each_member's_sign": {"agree": 3, "disagree": 0}, "on_each_pair's_order": {"agree": 3, "disagree": 0}, "mean_difference": 16.7, "mean_absolute_difference_as_percent_of_the_mean_size": 18.6, "mean_absolute_difference_in_changes_between_members_as_percent_of_their_mean_size": 16.7}, "ωB97M-V in C-PCM against ωB97M-V": {"on_each_member's_sign": {"agree": 3, "disagree": 0}, "on_each_pair's_order": {"agree": 2, "disagree": 0, "too_close_to_tell": 1}, "mean_difference": 12.4, "mean_absolute_difference_as_percent_of_the_mean_size": 13.8, "mean_absolute_difference_in_changes_between_members_as_percent_of_their_mean_size": 21.6}}}, {"quantity": "the free energy of the whole reaction with the neutral reagent, between separate molecules with no explicit water at 25 °C, in kJ/mol", "methods_and_checks": ["Each cluster is a free molecule, whose name gives the bond that breaks after a dash, or as atoms 1 and 2 of its SMILES, and one step's rate isn't a film's etch rate. The functionals' values are def2-TZVPD single points by PySCF 2.15.1, in SMD water unless another continuum is named, on B3LYP-D4's structures, which a learned potential proposed, and with B3LYP-D4's vibrations. Any CCSD(T) is Psi4 1.11's DLPNO, with MP2's correction to the basis limit and ωB97M-V's solvation. The separate reactants are the cluster alone, and the etchant with its waters, each at 1 mol/L but for water, which is pure.", "Against eight measured equilibria, ωB97M-V's net reactions are 28 kJ/mol (109%) too favourable for the four in which HF replaces a borate's OH, and 6 (47%) off on average for the rest."], "members": [{"member": "SiH₂(GeH₃)–GeH₃", "ωB97M-V": -421.6, "PBE0-D3(BJ)": -397.6, "r²SCAN-D4": -401.4, "LC-ωPBE-D3(BJ)": -416.1, "CCSD(T)": -425.1, "ωB97M-V in C-PCM": -416.8}, {"member": "SiH(GeH₃)(OH)–GeH₃", "ωB97M-V": -459.0, "PBE0-D3(BJ)": -434.3, "r²SCAN-D4": -438.4, "LC-ωPBE-D3(BJ)": -453.6, "CCSD(T)": -462.4, "ωB97M-V in C-PCM": -453.6}, {"member": "Si(GeH₃)(OH)₂–GeH₃", "ωB97M-V": -473.5, "PBE0-D3(BJ)": -450.2, "r²SCAN-D4": -455.8, "LC-ωPBE-D3(BJ)": -467.8, "CCSD(T)": -477.5, "ωB97M-V in C-PCM": -468.7}], "agreement": {"margin": 4.0, "all methods": {"on_each_member's_sign": {"agree": 3, "disagree": 0}, "on_each_pair's_order": {"agree": 3, "disagree": 0}}, "PBE0-D3(BJ) against ωB97M-V": {"on_each_member's_sign": {"agree": 3, "disagree": 0}, "on_each_pair's_order": {"agree": 3, "disagree": 0}, "mean_difference": 24.0, "mean_absolute_difference_as_percent_of_the_mean_size": 5.3, "mean_absolute_difference_in_changes_between_members_as_percent_of_their_mean_size": 2.7}, "r²SCAN-D4 against ωB97M-V": {"on_each_member's_sign": {"agree": 3, "disagree": 0}, "on_each_pair's_order": {"agree": 3, "disagree": 0}, "mean_difference": 19.5, "mean_absolute_difference_as_percent_of_the_mean_size": 4.3, "mean_absolute_difference_in_changes_between_members_as_percent_of_their_mean_size": 5.6}, "LC-ωPBE-D3(BJ) against ωB97M-V": {"on_each_member's_sign": {"agree": 3, "disagree": 0}, "on_each_pair's_order": {"agree": 3, "disagree": 0}, "mean_difference": 5.53, "mean_absolute_difference_as_percent_of_the_mean_size": 1.2, "mean_absolute_difference_in_changes_between_members_as_percent_of_their_mean_size": 0.6}, "CCSD(T) against ωB97M-V": {"on_each_member's_sign": {"agree": 3, "disagree": 0}, "on_each_pair's_order": {"agree": 3, "disagree": 0}, "mean_difference": -3.63, "mean_absolute_difference_as_percent_of_the_mean_size": 0.8, "mean_absolute_difference_in_changes_between_members_as_percent_of_their_mean_size": 1.2}, "ωB97M-V in C-PCM against ωB97M-V": {"on_each_member's_sign": {"agree": 3, "disagree": 0}, "on_each_pair's_order": {"agree": 3, "disagree": 0}, "mean_difference": 5.0, "mean_absolute_difference_as_percent_of_the_mean_size": 1.1, "mean_absolute_difference_in_changes_between_members_as_percent_of_their_mean_size": 1.2}}}]}